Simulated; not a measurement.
{"formula": "GaSnF5", "space_group": "C2/c", "property": "large polarons", "method": {"name": "r²SCAN, by Fröhlich's model and Feynman's solution of it, from the band masses, the Born charges and the vibrations at Γ", "program": "dft", "known_error": "In our tests on six simple semiconductors and halides, the electrons' coupling lay within 20% of the value that follows from measurements in five (listed by Devreese, arXiv:cond-mat/0004497) and was half of it in CuCl (whose measured phonon we took from memory), and holes, edges of d or f bands and compounds of Pb, Bi or Po weren't tested."}, "notes": ["Spin–orbit coupling is left out. Where an edge is made of the levels of Sn, other than s levels, it can change that carrier's mass severalfold, and the other values change with the mass.", "Masses are in electron masses, at the polar phonons' energy from each band edge, and α is the Fröhlich coupling. The model leaves out short-range forces, which can trap a carrier whatever its α.", "Here k is in the reciprocal vectors of the cell that is given.", "The remaining notes are on the crystal's structure and ground state.", "The gap of a halide in r²SCAN is typically 25 to 35% too narrow, by our tests."], "caution": "Some of these results are doubtful; see the notes after them.", "structure": {"cell": {"a": 7.309, "b": 7.459, "c": 7.27, "beta": 98.74}, "sites": [["Ga", "4a", 0, 0, 0], ["Sn", "4e", 0, 0.547, 0.25], ["F", "4e", 0, 0.0852, 0.25], ["F", "8f", 0.082, 0.2308, 0.5953], ["F", "8f", 0.2461, 0.0678, 0.0111]], "relaxed_in": "r²SCAN", "starting_structure": "a calculated one from the Alexandria database"}, "values": {"electron_frohlich_coupling": null, "electron_polaron_binding_meV": null, "electron_polaron_mass_m_e": null, "hole_frohlich_coupling": null, "hole_polaron_binding_meV": null, "hole_polaron_mass_m_e": null, "mean_longitudinal_polar_phonon_meV": null}, "ground_state": {"method": "r²SCAN", "program": "dft", "energy_above_hull_meV_per_atom": 20, "magnetic_order": "none"}, "notes_on_the_results": {"notes": ["A vibration at Γ is imaginary, at 71i cm⁻¹, so the crystal would distort. That vibration's kinetic energy is 98% F.", "ε∞ is 2.79. What follows is for the undistorted crystal, and leaves out any vibration that stays imaginary with the long wave's own field. By the others, 1/ε∞ − 1/ε₀, as a mean over directions, is 0.282. The longitudinal polar modes that screen most lie between 17 and 72 meV. One mean stands for them only roughly. Of all this, only ε∞ counts as a value.", "Electrons, at Γ: the conductivity mass is 0.99, and α uses ⟨√m⟩² = 1.1. Summed over the polar modes, α is 5.73, and with a mean phonon of 40 meV the length √(ħ/2mω) is 9.3 Å. The polaron is bound by 254 meV, and its mass is 11. With the band's anisotropy, the coupling is taken to add to the polaron's mass as α = 6.69 would in a round band. By direction and band, the masses run from about 0.53 to 1.9 or more, so one mass stands for them only roughly. The polaron's binding and mass are unsure, since so strongly coupled a carrier may well trap itself and hop, which a large polaron's model doesn't describe. Another valley at a point near k = (0.5, 0.5, 0), 0.13 eV further from the gap, is left out. None of these numbers for the electrons counts as a value, since the crystal would distort.", "Holes, at the zone-boundary point k = (0.5, 0.5, 0): their bands are flat in some direction, so they have no mass, and the model doesn't apply.", "The remaining notes are on the crystal's structure and ground state.", "The crystal's relaxation moved far from the starting structure."]}, "run_times": {"this_property": ["r²SCAN DFPT Γ-point phonons, permittivity and Born charges with their ground state (14 atoms, 50 k-points, further k-points of its own for the field's response): 25 s on 16 vCPUs (AMD EPYC).", "r²SCAN single point with band energies, 4 runs (14 atoms, 50 k-points): from 8 s (bands at 22 k-points) to 21 s (bands at 105 k-points) on 4 vCPUs, summing to 48 s.", "r²SCAN single point with band energies (14 atoms, 50 k-points, bands at 189 k-points): 9 s on 16 vCPUs (AMD EPYC).", "Together these used 12 vCPU-minutes."]}}